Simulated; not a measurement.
{"formula": "AgIn8Ga2", "space_group": "Immm", "property": "optical response and colour of a metal", "method": {"name": "r²SCAN", "program": "dft", "known_error": "In our tests on 21 metals, its reflectance near 633 nm missed the measured one by 4 percentage points in the median, but by 19 to 28 in copper, TiN and AuAl₂, and in an earlier test by 38 in VN."}, "notes": ["The spectrum is that of independent particles, without local fields or spin–orbit coupling. The free electrons' damping isn't calculated, but taken as 0.1 eV. The transitions between bands are smeared by 0.1 eV, and their lifetimes, which would smooth peaks and dips, are left out.", "A reflectance is a flat surface's at normal incidence, and the colour is that of its mirror reflection in daylight. They and ε are means over polarisations. The film is free-standing and has that mean ε, and the sunlight is AM1.5G. The sphere is far smaller than the wavelength, and a value for a range is a mean over photon energy.", "The lowest plasmon is taken as the first energy at which ε₁ rises through zero with an ε₂ under 2, or under 5 if that zero is sharp. The strongest peak of energy loss can lie far higher. Over 8 eV ε₁ often grazes zero, so the plasmon can be many eV wide, and another zero could have counted. Its energy hasn't been tested against measurement."], "structure": {"cell": {"a": 4.527, "b": 8.701, "c": 13.547}, "sites": [["Ag", "2a", 0, 0, 0], ["In", "4h", 0, 0.1871, 0.5], ["In", "4j", 0.5, 0, 0.1412], ["In", "8l", 0, 0.2698, 0.1597], ["Ga", "4i", 0, 0, 0.3108]], "relaxed_in": "r²SCAN", "starting_structure": "a calculated one from the Alexandria database"}, "values": {"unscreened_plasma_energy_of_free_electrons_eV": 7.62, "least_unscreened_plasma_energy_over_polarisations_eV": 7.48, "polarisation_of_plasmon_and_onset": "none, as they are those of the mean ε", "lowest_plasmon_eV": 11.33, "interband_onset_eV": null, "reflectance_percent": {"450 nm": 89, "550 nm": 89, "633 nm": 89, "650 nm": 89}, "permittivity_at_633_nm": {"ε1": -42, "ε2": 18}, "interband_ε2": {"0.5 eV": 191, "0.75 eV": 119, "1 eV": 80, "1.25 eV": 56, "1.5 eV": 36, "2 eV": 16, "3 eV": 5.0, "5 eV": 1.3}, "plasmonic_quality_−ε1/ε2_at_633_nm": 2.3, "colour_CIELAB": {"L*": 96, "a*": 0, "b*": 0, "C*": 1}, "sunlight_absorbed_by_an_opaque_piece_percent": 11, "daylight_through_a_10_nm_film_percent": 14, "width_of_hyperbolic_range_eV": 0.0, "absorption_of_a_small_sphere_in_water_um2_per_um3": {"400 to 700 nm": 4.1, "700 to 1350 nm": 1.0}, "mean_interband_ε2_from_800_to_2500_nm": 88}, "ground_state": {"method": "r²SCAN", "program": "dft", "energy_above_hull_meV_per_atom": 86, "magnetic_order": "none"}, "notes_on_the_results": {"notes": ["The free electrons' plasma energy is 7.62 eV (7.6 along a, 7.5 along b and 7.8 along c). With the transitions between bands, the lowest plasmon lies at 11.33 eV, where the mean ε₁ rises through zero and ε₂, with the free electrons' part, is 0.21.", "The mean ε₂ of the transitions between bands is already over 1 at 0.3 eV, the lowest energy that is looked at, so no onset is given. A clear window, in which it stays under 1 just above the plasmon, is looked for only where the plasmon lies under 5 eV.", "At 633 nm, depending on the polarisation, it reflects 88% along a, 90% along b and 89% along c, a contrast of 2 points.", "The absorption of a small sphere of it in water has no strong, clear peak between 0.5 and 5 eV, but rises to 112 μm² per μm³ by 5 eV. The sphere's plasmon needs ε₁ near −3.5 and a small ε₂."]}, "run_times": {"this_property": ["r²SCAN single point with independent-particle optics (11 atoms, 288 k-points, 144-point k-mesh for the optics, 152 bands, k·p interpolation between the k-points): 2.6 min on 4 vCPUs (AMD EPYC)."]}}